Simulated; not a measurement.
{"formula": "FeRuS2", "space_group": "P-4m2", "property": "Mössbauer parameters", "of": {"nucleus": "99Ru"}, "method": {"name": "r²SCAN+rVV10", "program": "dft", "known_error": "In our tests its isomer shifts missed 11 measured ones by 0.06 mm/s on average, of a range of 1.9."}, "notes": ["The parameters are for atoms at rest. Velocities are for the γ ray of 89.4 keV. The coupling is eQVzz, for the excited level's tabulated quadrupole moment Q of +231 mb (Stone, IAEA, INDC(NDS)-0833, 2021).", "The hyperfine field rests on the calculated magnetic order, leaves out its orbital and dipolar parts, which can be as large, and isn't given as a value. In our tests on two oxides, with parallel spins, it was 0.9 and 2.9 times the measured one.", "The isomer shift is against Ru metal, from the density at the nucleus by a straight line that is fitted to the measured shifts of 11 sites. Four of those are complex ions, which we calculated in salts of our own choice. We haven't compared this nucleus's calculated couplings with measured ones.", "The gradients are those of the magnetic state, whose order, uneven filling of the orbitals or slight distortion can give a site a gradient or an asymmetry that the structure's symmetry forbids.", "The remaining notes are on the crystal's structure and ground state.", "r²SCAN+rVV10 can give a metal moments that are too large, or that the real one lacks, and can choose the wrong order.", "r²SCAN puts the magnetic metals Cr, Fe and Co too low in energy beside many of their compounds, so this crystal's energy above the hull may be too high."], "caution": "The crystal's structure or ground state is in some doubt; see the notes after the results.", "structure": {"cell": {"a": 3.779, "c": 4.896}, "sites": [["Fe", "1a", 0, 0, 0], ["Ru", "1b", 0.5, 0.5, 0], ["S", "2g", 0, 0.5, 0.2572]], "relaxed_in": "r²SCAN+rVV10", "starting_structure": "a calculated one from the Alexandria database"}, "values": {"sites": {"Ru": {"isomer_shift_mm_per_s": -0.42, "quadrupole_coupling_mm_per_s": 0.11, "Vzz_1e21_V_per_m2": 1.4, "asymmetry": 0, "Vzz_axis": "along c", "contact_hyperfine_field_T": null}}}, "ground_state": {"method": "r²SCAN+rVV10", "program": "dft", "energy_above_hull_meV_per_atom": 190, "magnetic_order": "antiferromagnetic"}, "notes_on_the_results": {"notes": ["At Ru the calculation gives a contact hyperfine field of zero.", "By Löwdin's projections, Ru's d orbitals hold 7.39 electrons, and dxy + dx²−y² − (dxz + dyz)/2 − dz² is −0.21, with z along the axis of Vzz. These counts move charge from anions to cations, so they compare only between sites with like neighbours, and to about 0.03 electron. A positive imbalance makes Vzz more positive, but uneven p orbitals, which aren't counted, often outweigh it.", "The remaining notes are on the crystal's structure and ground state.", "The ground state's bands, in r²SCAN+rVV10, touch or overlap only slightly, and that functional can close a real gap."]}, "run_times": {"this_property": ["r²SCAN+rVV10 single point with electric field gradients, 2 runs (8 atoms, spin-polarised): 27 s (1,296 k-points) and 91 s (2,816 k-points) on 16 vCPUs (AMD EPYC).", "r²SCAN+rVV10 single point (8 atoms, 1,568 k-points, spin-polarised): 83 s on 16 vCPUs (AMD EPYC).", "Together these used 54 vCPU-minutes."]}}